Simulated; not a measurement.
{"material": "amorphous Si₉₄Zn₆ oxide", "nominal_atomic_percent": {"O": 65.99, "Si": 31.97, "Zn": 2.04}, "how_its_cells_were_made": "The learned potential PET-MAD-S 1.6 cooled 6 melts of about 100 atoms (starting temperature 4400 to 4500 K) at 97 to 99 K/ps, with its pressure corrected to DFT's, to 45% of their starting temperature, and then to 300 K in a few ps. VASP, in r²SCAN+rVV10 without spin, then relaxed each glass's atoms and volume at 0 K. Springs kept the hot anions from pairing. So fast a quench leaves more disorder than a real glass has, and the composition may really crystallise or unmix.", "cell": "Number 6 of 6. One cell's values scatter about the glass's.", "atoms_in_the_cell": {"O": 66, "Si": 32, "Zn": 2}, "structure": {"method": "A learned potential's quench, last relaxed in r²SCAN+rVV10 by our DFT code.", "cubic_cell_side_angstrom": 11.412, "positions_angstrom": {"O": [[8.54, 0.66, 8.71], [9.03, 6.44, 5.41], [2.02, 2.36, 4.64], [9.35, 6.33, 1.88], [3.97, 10.96, 1.53], [5.49, 4.55, 5.23], [4.0, 0.15, 7.2], [2.09, 1.05, 2.5], [0.5, 8.76, 6.02], [3.72, 10.77, 9.58], [1.9, 10.27, 7.49], [3.75, 8.12, 10.25], [6.44, 4.19, 7.66], [3.03, 9.41, 5.23], [1.79, 9.32, 0.33], [2.26, 6.72, 0.62], [2.87, 1.18, 11.31], [5.86, 3.56, 11.18], [8.48, 4.03, 2.78], [8.02, 11.33, 5.62], [7.54, 8.65, 5.47], [9.84, 2.01, 1.56], [4.5, 2.14, 1.68], [8.69, 11.22, 0.96], [7.37, 6.53, 3.58], [10.39, 0.95, 10.6], [6.46, 7.64, 9.5], [7.08, 10.09, 7.71], [2.37, 2.3, 7.22], [2.1, 7.14, 7.3], [1.24, 11.23, 4.93], [0.38, 3.6, 6.27], [4.12, 8.39, 1.33], [8.7, 2.89, 10.06], [10.61, 2.27, 8.3], [7.16, 2.12, 1.47], [8.5, 8.62, 0.99], [9.43, 4.29, 7.03], [10.97, 6.41, 7.03], [5.5, 0.97, 11.01], [10.76, 9.48, 10.75], [11.32, 11.07, 1.25], [9.5, 9.64, 8.46], [6.84, 5.44, 1.35], [2.85, 4.56, 5.83], [4.11, 8.88, 7.66], [4.39, 6.43, 8.39], [6.33, 9.94, 1.15], [9.24, 8.35, 3.55], [9.21, 7.52, 9.98], [0.18, 8.16, 8.72], [5.57, 10.34, 5.67], [11.08, 8.43, 1.68], [7.26, 2.56, 5.7], [5.05, 6.0, 10.94], [7.65, 10.08, 10.29], [4.85, 2.42, 6.51], [4.13, 1.94, 9.07], [8.42, 1.51, 3.64], [4.22, 6.8, 5.81], [8.32, 6.45, 7.89], [3.75, 0.31, 4.33], [7.52, 5.43, 10.21], [3.79, 5.47, 3.51], [5.0, 9.51, 3.42], [9.77, 1.92, 5.86]], "Si": [[4.33, 10.24, 4.68], [8.03, 5.55, 2.44], [10.43, 2.99, 6.86], [3.44, 10.31, 8.04], [7.87, 6.82, 9.39], [6.32, 5.09, 11.3], [4.9, 9.7, 1.83], [0.58, 7.64, 7.24], [8.17, 10.51, 8.81], [8.34, 1.47, 5.24], [9.57, 7.95, 2.01], [3.85, 1.73, 7.5], [2.92, 8.13, 0.24], [2.24, 0.87, 4.12], [6.06, 3.47, 6.3], [9.45, 5.9, 6.85], [4.05, 0.83, 10.23], [7.79, 9.98, 0.48], [3.32, 1.01, 1.45], [7.09, 10.09, 6.08], [10.09, 0.62, 0.75], [1.93, 3.25, 5.99], [4.08, 5.34, 5.06], [3.69, 7.34, 7.23], [10.27, 8.66, 9.47], [5.79, 2.19, 0.66], [1.62, 9.95, 5.89], [0.23, 9.58, 0.67], [9.57, 1.72, 9.44], [4.92, 7.1, 9.75], [8.25, 7.54, 4.54], [8.48, 2.45, 2.35]], "Zn": [[3.05, 6.1, 2.08], [7.58, 3.67, 8.91]]}}, "density": {"method": "The volume that VASP's r²SCAN+rVV10 gave after the learned potential's quench.", "known_error": "It was 4% from the measured density (root mean square) in 45 oxide glasses and dense films.", "g_per_cm3": 2.33}, "thermal_conductivity": {"method": "Calculated by the harmonic theory of Allen and Feldman, in r²SCAN+rVV10 without spin, by our plane-wave PAW DFT code. That relaxed the cell's atoms again at its volume, to 0.003 eV/Å, and found its force constants by perturbation theory, at 500 eV and Γ. They were interpolated to 4×4×4 wavevectors, with the long-ranged forces of the Born charges. A mode's diffusivity sums its couplings to the others by the heat flux, and we gave that sum's delta function a Gaussian's standard deviation of 1.5 meV, which is four spacings of the lower half of the modes. The modes have Bose–Einstein statistics, and the structure is frozen at every temperature. Anharmonicity, the long free paths of sound waves, any electrons' heat and a film's interfaces are left out.", "known_error": "It usually reads low, and it failed its check on films. For about 55 bulk oxide glasses at room temperature, it gave a median 0.8 of the measured value, and 0.65 to 1.1 for eight in ten. About a quarter of those were measured as diffusivities, which we multiplied by our own heat capacities. For 19 oxide and nitride films the median was 0.8 too, but that range was 0.5 to 1.6, and it predicted the changes between one laboratory's films no better than assuming none. In–Zn and In–Ga–Zn oxides read 0.45 to 0.75, and no oxide of Hf or Zr could be checked. Other temperatures are nearly unchecked, and the cold values can be much lower still, as Si₃N₄'s was at 100 K.", "at_300_k_w_per_m_k": 0.895, "along_x_y_and_z_at_300_k_w_per_m_k": [0.774, 0.907, 1.0], "by_temperature_w_per_m_k": {"100 K": 0.444, "150 K": 0.614, "200 K": 0.735, "250 K": 0.826, "300 K": 0.895, "400 K": 0.992, "500 K": 1.05, "600 K": 1.09}}, "dielectric_response": {"method": "Perturbation theory in r²SCAN+rVV10 by our DFT code, on a shifted 2×2×2 mesh, with the ions' part from the harmonic modes at Γ. One soft mode can dominate that part in a cell.", "known_error": "These weren't themselves checked against measurements. In 356 oxide cells both constants were a median 2% above those of a method in VASP, whose static constant erred by about 25% against measured oxides. That one was 1.6 to 1.8 times too high for five of nine films with much La or Zr, and only 0.4 to 0.6 of the four highest measured constants, those of Nb₂O₅, SrTa₂O₆, LaLuO₃ and a bismuth borate.", "electronic_dielectric_constant": 2.18, "static_dielectric_constant": 4.01, "mean_born_charges_e": {"O": -1.6, "Si": 3.21, "Zn": 1.65}}, "run_times": ["r²SCAN+rVV10 relaxation, perturbation theory with a field and Allen–Feldman sums in our DFT code (100 atoms): 435 s on 16 vCPUs (AMD EPYC)."]}